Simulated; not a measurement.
{"formula": "CaY2Au4In", "space_group": "R-3m", "property": "orbital make-up of the electronic states", "method": {"name": "r²SCAN, with Löwdin's projections of the states", "program": "our DFT code", "known_error": "In our tests on 61 crystals, our DFT code and VASP agreed within 0.05 eV on a centre and 1 point on a share nine times in ten, but another choice of orbitals often changes a share by 10 to 60% of itself, and typically moves a centre by 0.1 eV, or by 0.3 for an early metal's d and 0.7 for a metal's p."}, "notes": ["Our DFT code projects the states on free atoms' orbitals, made orthogonal by Löwdin's method, and our own script averages over energy, so counts and shares are approximate.", "A shell's centre is the mean energy of the middle 80% of its filled states, over all its element's atoms, and its marks are the means around their 10% and 90% points. Its count includes its share of the bonds, so a formally empty shell has one too.", "Energies are from the Fermi level, and states are counted down to −12 eV, or −17 for Y 4d, In 5s and In 5p. A shell may have gaps between its marks, so its centre is a mean and needn't be a level. Weight in a distant band can pull a mark far out, and the centre too.", "Densities of states are of both spins, and are converged to about 5%, except beside narrow peaks and in dips. Those at the Fermi level are averaged over about 0.1 eV, so beside a steep edge they take in its tail.", "The rest of the states lies in shells that aren't named, such as most elements' outer s, or in no orbital, as between the atoms. Most metals' empty p shells aren't projected on, so their neighbours' counts and shares take in part of that weight.", "The empty d shell of Ca is projected on for the shares, and not for the counts.", "The d shells of Ca and Y are wide enough to take in part of the neighbours' states, so their weight in the filled states and at the Fermi level can be too high.", "These states are calculated without spin–orbit coupling, which would split Au 5d and In 5p."], "structure": {"cell": {"a": 4.965, "c": 24.755}, "sites": [["Ca", "3a", 0, 0, 0], ["Y", "6c", 0, 0, 0.2449], ["Au", "6c", 0, 0, 0.1217], ["Au", "6c", 0, 0, 0.3739], ["In", "3b", 0, 0, 0.5]], "relaxed_in": "r²SCAN", "starting_structure": "a calculated one from the Alexandria database"}, "values": {"filled_shells": {"Y 4d": {"electrons_per_atom": 2.2, "centre_eV": -2.77, "lower_mark_eV": -5.8, "upper_mark_eV": -0.3}, "Au 5d": {"electrons_per_atom": 9.7, "centre_eV": -4.88, "lower_mark_eV": -5.6, "upper_mark_eV": -3.9}, "In 5s": {"electrons_per_atom": 1.3, "centre_eV": -5.65, "lower_mark_eV": -8.0, "upper_mark_eV": -1.7}, "In 5p": {"electrons_per_atom": 2.6, "centre_eV": -2.83, "lower_mark_eV": -6.1, "upper_mark_eV": -0.4}}, "states_at_the_fermi_level_per_eV_per_atom": 0.43, "mean_states_per_eV_per_atom_in_ranges_from_the_fermi_level": {"−1.5 to 0 eV": 0.42, "−0.3 to 0 eV": 0.42, "0 to 0.3 eV": 0.38, "0 to 1.5 eV": 0.41}, "shares_at_the_fermi_level_percent": {"Y 4d": 44, "In 5p": 16, "Au 5d": 8, "Ca 3d": 8, "In 5s": 1, "the rest": 24}, "states_at_the_fermi_level_per_eV_per_atom_of_its_element": {"Ca 3d": 0.27, "Y 4d": 0.77, "Au 5d": 0.068, "In 5s": 0.028, "In 5p": 0.54}}, "ground_state": {"method": "r²SCAN", "program": "our DFT code", "energy_above_hull_meV_per_atom": 52, "magnetic_order": "none"}, "notes_on_the_results": {"notes": ["Within 1.5 eV of the Fermi level the density of states, per eV and atom and averaged over about 0.1 eV, is highest (0.61) at −0.65 eV. Within 1.5 eV of the Fermi level it is lowest (0.20) at −1.45 eV."]}, "run_times": {"this_property": ["Our DFT code, r²SCAN single point with density of states, 2 runs (8 atoms, 9×9×9 k-mesh, 16×16×16 k-mesh for the density of states): 29 to 31 s each on 16 vCPUs (AMD EPYC).", "Of these, the runs added for the analysis of the shells (methods run: r²SCAN) used 7.7 vCPU-minutes.", "Of these, the runs added for the analysis of the Fermi level (methods run: r²SCAN) used 8.3 vCPU-minutes.", "A calculation may also rest on runs that weren't added for it."]}}